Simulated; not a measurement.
{"formula": "NaNd2RuO6", "space_group": "P2_1/c", "property": "Bader charges", "method": {"name": "r²SCAN, with Bader's analysis of the density", "program": "our DFT code", "known_error": "In our tests on ten compounds of lanthanides with 4f in the core, our DFT code's charge on the lanthanide was 0.03 to 0.08 e higher than VASP's, and no other element's differed by more."}, "notes": ["A Bader charge is not an oxidation state: in a salt it's usually smaller, and in an alloy it also counts how the atoms share the space.", "Our own script averages the atoms' charges, and gives any maximum of the density on a bond between two like atoms of a non-metal or metalloid to those atoms.", "The remaining notes are on the crystal's structure and ground state.", "Nd is calculated as trivalent, with its 4f electrons held in the core, so their moment and levels are left out. Its PAW file is pslibrary's, regenerated with an added f projector that was set by agreement with VASP.", "r²SCAN can choose the wrong magnetic order, or give one to a crystal that really has none."], "caution": "The crystal's structure or ground state is in some doubt; see the notes after the results.", "structure": {"cell": {"a": 5.501, "b": 5.923, "c": 9.564, "beta": 124.15}, "sites": [["Na", "2a", 0, 0, 0], ["Nd", "4e", 0.2266, 0.0725, 0.7472], ["Ru", "2d", 0.5, 0, 0.5], ["O", "4e", 0.1579, 0.1733, 0.4493], ["O", "4e", 0.2689, 0.7193, 0.4342], ["O", "4e", 0.3844, 0.0463, 0.2686]], "relaxed_in": "r²SCAN", "starting_structure": "a measured one from the Crystallography Open Database"}, "values": {"mean_charges_e": {"Na": 0.86, "Nd": 2.22, "Ru": 2.1, "O": -1.23}, "mean_basin_volumes_Å3": {"Na": 7.0, "Nd": 16.4, "Ru": 9.6, "O": 13.3}}, "ground_state": {"method": "r²SCAN", "program": "our DFT code", "energy_above_hull_meV_per_atom": 0, "magnetic_order_without_4f_moments": "antiferromagnetic"}, "notes_on_the_results": {"notes": ["The remaining notes are on the crystal's structure and ground state.", "Without a U, the gap in r²SCAN of a compound with moments on an open d shell can be several times too narrow.", "The ground state leaves out spin–orbit coupling, which is strong on Ru, and can change or remove the moments, and with them the order and any gap."]}, "run_times": {"this_property": ["Our DFT code, r²SCAN single point with Bader charges (20 atoms, 150 k-points, spin-polarised): 52 s on 16 vCPUs (AMD EPYC)."]}}